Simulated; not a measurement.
{"formula": "Ba4TiN4", "space_group": "P-1", "property": "point defect", "of": {"defect": "K on Ba's site", "site": ["Ba", "2i", 0.2471, 0.7304, 0.4604]}, "method": {"name": "r²SCAN supercell at one k-point, searched from several starting structures in PBEsol, relaxed in VASP, given its energies by single points in our DFT code, corrected for its size, and set against HSE06's band edges", "program": "VASP 6.6.1 for the supercells' structures, with our DFT code for their energies, our DFT code for the band edges and the permittivity, and pydefect 0.10.1 for the correction", "known_error": "Twenty-four acceptors' levels were 0.26 eV from measured ones on average, and mostly too deep; formation energies were 0.5 eV off for Schottky and Frenkel pairs, nearly all in halides, and a like calculation of neutral oxygen vacancies was 0.8 eV off. All those tests but the oxygen vacancies' had VASP's energies for the supercells, and not our DFT code's. The cells weren't relaxed again in our DFT code, which would usually change the energies only slightly."}, "notes": ["The remaining notes are on the crystal's structure and ground state.", "The gap in r²SCAN is typically 20 to 30% too narrow, by our tests."], "caution": "Some of these results are doubtful; see the notes after them.", "structure": {"cell": {"a": 6.716, "b": 6.79, "c": 9.646, "alpha": 72.2, "beta": 79.42, "gamma": 66}, "sites": [["Ba", "2i", 0.2114, 0.005, 0.0617], ["Ba", "2i", 0.2471, 0.7304, 0.4604], ["Ba", "2i", 0.2697, 0.0766, 0.6542], ["Ba", "2i", 0.2914, 0.5245, 0.8797], ["Ti", "2i", 0.2312, 0.3381, 0.2562], ["N", "2i", 0.035, 0.1746, 0.3177], ["N", "2i", 0.0755, 0.6388, 0.1373], ["N", "2i", 0.4004, 0.3141, 0.4113], ["N", "2i", 0.4591, 0.1807, 0.1267]], "relaxed_in": "r²SCAN", "starting_structure": "a calculated one from the Materials Project"}, "values": {"host_band_gap_eV": 1.67, "stable_charges": null, "transition_levels": [{"charges": "+2/+1", "above_valence_band_eV": null, "below_conduction_band_eV": null}, {"charges": "+1/0", "above_valence_band_eV": null, "below_conduction_band_eV": null}, {"charges": "0/-1", "above_valence_band_eV": null, "below_conduction_band_eV": null}], "formation_energy_with_fermi_level_at_valence_band_top_eV": {"+2": null, "+1": null, "0": 1.7, "-1": 1.72}, "formation_energy_with_fermi_level_in_mid_gap_eV": 0.89, "growth_for_these_energies": {"chemical_potentials_from_elements_at_0_K_eV": {"K": 0.0, "Ba": -0.55}, "in_equilibrium_with": ["the phases into which the crystal would decompose, in its place", "elemental K", "solid Ba₁₂N₇ from our own calculations", "solid BaN₂ from the Materials Project"]}, "unpaired_electrons": {"+2": 1, "+1": null, "-1": 0}}, "ground_state": {"method": "r²SCAN", "program": "our DFT code", "energy_above_hull_meV_per_atom": 44, "magnetic_order": "none"}, "notes_on_the_results": {"notes": ["Charges from +3 to −1 were calculated, in a supercell of 54 atoms whose images lie 10.7 Å apart. There, at one mean-value k-point, away from Γ, VASP relaxed 18 defect structures with PBEsol, and then, with r²SCAN, the best at each charge that the defect held. A relaxation stops, often at its first step in the second functional, once it is predicted to gain under 4 meV more in the first or 8 meV in the second, and that gain is counted. One that runs out of steps may have up to 50 meV left. The size correction (after Kumagai and Oba) uses a static permittivity of 21 to 31 by axis. Of three sites it is on the one that is lowest at a charge of −1, by 0.01 and 0.11 eV in PBEsol. Its other charges were started only there, and on another site its levels may differ. Of the four sites that Ba has, only three were calculated.", "Aligned by the mean electrostatic potential, HSE06's valence-band top lies 0.43 eV below r²SCAN's, and its conduction-band bottom 0.16 eV above r²SCAN's, whose gap is 1.09 eV with the supercell's settings. Unless it is said below, a deep level stays put while those edges move, so its depth changes by that edge's shift.", "The formation energies and levels are from single points in our DFT code with r²SCAN, at the same k-point, on the structures that VASP relaxed: the perfect cell's and the defect's at charges of +3, +2, +1, 0 and −1. The elements' energies are our DFT code's too, as the chemical potentials are. The structures, the spins, the orbitals that decide which states count and the band masses are VASP's. So are r²SCAN's own gap and band edges above.", "At a charge of −1, it has 4 N at 2.73 to 2.91 Å and 1 Ba at 3.29 Å, where Ba had 4 N at 2.64 to 2.78 Å and 1 Ba at 3.44 Å. At a charge of +2, with one unpaired electron and 72% of the atoms' spin on two N, it has 4 N at 2.73 to 2.93 Å, where Ba had 4 N at 2.64 to 2.78 Å, and lies 0.3 Å off the site, and one N atom has moved 1.8 Å off its site, and two N have formed a bond of 1.38 Å.", "By these energies the crystal can't form from N₂ at 1000 K and 1 bar (−1.03 eV for N), so, of the growths that its competing phases allow, the one that needs the least of that gas is taken, whether or not it is the best. These energies put the crystal 44 meV per atom above its competing phases of other formulas, so it is taken as level with them, which narrows the chemical potentials' range or fixes them.", "The closed shell at a charge of +1 came out unstable beside a stable open one, from whose structure it wasn't started. So a lower form or spin of it may have been missed, and its energy and levels aren't settled.", "Its structure at a charge of +1 isn't described here, and may differ by bonds that are broken or made. Only the nearest neighbours are listed, so longer bonds may be left out.", "With two or more holes, this defect may have a lower structure than the search found, since the atoms around it can then bond or move in more ways than were tried. So the values that this is likeliest to change aren't given, and the others are for the structures that were found."]}, "run_times": {"this_property": ["Our DFT code, r²SCAN single point (18 atoms, 24 k-points): 18 s on 4 vCPUs (Intel Xeon).", "Our DFT code, HSE06 single point with band energies (18 atoms, 48 k-points, bands at 1 k-point): 2.6 min on 32 vCPUs (Intel Xeon).", "Our DFT code, r²SCAN single point with band energies (18 atoms, 60 k-points, bands at 4 k-points): 10 s on 16 vCPUs (Intel Xeon).", "Our DFT code, r²SCAN DFPT Γ-point phonons, permittivity and Born charges with their ground state (18 atoms, 75 k-points, further k-points of its own for the field's response): 91 s on 16 vCPUs (AMD EPYC).", "pydefect, finite-size charge corrections, 21 runs: 2 to 4 s each on 4 vCPUs (Intel Xeon), summing to 66 s.", "Our DFT code, r²SCAN single point, 6 runs (54 atoms, 1 k-point): from 18 s to 91 s (spin-polarised) on 4 vCPUs (Intel Xeon), summing to 5.6 min.", "Its runs, timed or not, include those on the perfect crystal, and any on an element, but not those behind its hull of competing phases."]}}